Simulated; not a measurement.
{"formula": "CoRh3Pt", "space_group": "Cmcm", "property": "magnetocrystalline anisotropy and orbital moments", "method": {"name": "r²SCAN with spin–orbit coupling, in the projected form, by second variation, summed by tetrahedra", "program": "dft", "known_error": "On 20 ferromagnetic metals in our tests, given their measured structures and orders, it had the measured easy direction for 16 and the anisotropy constant within a factor of two for 10, but another order can reverse its sign. r²SCAN has no unique form for spins that can tilt. On 60 random magnets with small cells, in the DFT code but with smearing, older PAW data and coarser k-meshes, the spin–orbit part in its multicollinear form, which we trust less, differed from the projected form's by a median of 21%, and had the other sign for 6. In the projected form, second variation came within 10% of self-consistent runs for 56 of the 58 of those that had both."}, "notes": ["With so heavy an element, second variation can be a third off a self-consistent result.", "The anisotropy is for 0 K, and includes the dipolar energy. We haven't tested the orbital moments against measurements.", "An element's sites are numbered as they come in the structure.", "The remaining notes are on the crystal's structure and ground state.", "r²SCAN puts the magnetic metals Cr, Fe and Co too low in energy beside many of their compounds, so one that has been made can seem unstable, most of all where that element is among its competing phases.", "The magnetic orders were compared without spin–orbit coupling, which is strong on Rh, and can change which is lowest.", "r²SCAN can give a metal moments that are too large, or that the real one lacks, and can choose the wrong order."], "structure": {"cell": {"a": 3.816, "b": 18.654, "c": 3.824}, "sites": [["Co", "4c", 0, 0.2502, 0.25], ["Rh", "4c", 0, 0.0523, 0.25], ["Rh", "4c", 0, 0.6572, 0.25], ["Rh", "4c", 0, 0.8423, 0.25], ["Pt", "4c", 0, 0.4472, 0.25]], "relaxed_in": "r²SCAN", "starting_structure": "a calculated one from the Alexandria database"}, "values": {"anisotropy_constant_MJ_per_m3": 1.11, "anisotropy_energy_meV_per_magnetic_atom": 0.47, "easy_axis": "b", "hard_axis": "a", "direction_is_clear_of_the_k_point_error": true, "orbital_moments_μB": {"spins along b": {"Co": 0.086, "Rh1": 0.004, "Rh2": 0.038, "Rh3": 0.052, "Pt": 0.025}, "spins along c": {"Co": 0.086, "Rh1": 0.013, "Rh2": 0.053, "Rh3": 0.06, "Pt": 0.018}}}, "ground_state": {"method": "r²SCAN", "program": "dft", "energy_above_hull_meV_per_atom": 52, "magnetic_order": "antiferromagnetic"}, "notes_on_the_results": {"notes": ["In the calculated order, spins are parallel out to 8.54 Å, and opposed in all of the Co–Co pairs at 9.52 Å and in none at 9.73 Å. The real crystal's pattern can be another.", "Spin–orbit coupling is added to the collinear state by second variation. In r²SCAN the spin moments within atomic spheres are Co ±2.23, Rh1 ±0.22, Rh2 ±0.77, Rh3 ±0.77, Pt ±0.14 μB. The magnetic atoms are taken to be those of Co.", "The easiest direction is b. Spins along c cost 0.47 meV per magnetic atom more, and along a, the hardest, 0.64. The barrier between the first two is K = 1.11 MJ/m³, to within about 0.14 from the k-points and how they are summed.", "In meV per magnetic atom, the energy along c less that along b is made of +0.49 from spin–orbit coupling in second variation with smearing, +0.12 from removing the smearing and −0.13 from the dipolar fields between the atoms (without a sample's shape). Half the change in each element's spin–orbit energy is Co −0.14, Rh +0.63, Pt +0.04. That splits what two elements cause together equally between them, and would add up to the first part if second order were exact.", "Orbital moments are means over a site's atoms, projected on orthogonalised (Löwdin) atomic orbitals, in second variation, and positive where parallel to the atom's spin.", "The dipolar part is summed over the spin density of the run without spin–orbit coupling. It leaves out each atom's field on itself, taking an atom to be all the points that lie nearest to it.", "In its projected form, r²SCAN sees the spin density only along the direction that is being tested, so a tilt of the spins away from that direction has no exchange field.", "The finest k-mesh has 4,374 points. The directions' energies are summed on it by tetrahedra, which have no smearing but converge more slowly with the k-mesh. The density, the spin and orbital moments and the elements' shares have a Gaussian smearing of 0.1 eV. The PAW data and the cutoff, of 627 eV, are the defaults of the DFT code."]}, "run_times": {"this_property": ["r²SCAN single point (20 atoms, 162 k-points, spin-polarised): 52 s on 16 vCPUs (Intel Xeon).", "NumPy and SciPy, dipolar sum over the spin density: 8 s on 16 vCPUs (Intel Xeon).", "r²SCAN single point with force-theorem magnetic anisotropy, continued from the converged state, 3 runs (20 atoms, 162 k-points, spin-polarised): from 3.9 min to 30 min (4,374-point k-mesh for the non-self-consistent bands) on 16 vCPUs (Intel Xeon), summing to 47 min.", "Together these used 13 vCPU-hours."]}}